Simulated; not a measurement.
{"formula": "CuCrSnS4", "space_group": "Imma", "property": "surface energy and band edges", "of": {"face": "(1 1 0)", "terminations": ["Cu, with S at 1.17 Å beneath it as cut", "S, with CrSnS2 at 0.11 Å beneath it as cut"]}, "method": {"name": "r²SCAN on a slab", "program": "dft"}, "notes": ["The cut breaks 3.9 Cr–S (2.44 Å), 3.9 Cu–S (2.30 Å) and 3.9 Sn–S (2.56 Å) bonds per nm², for the two new faces together.", "The slab's two sides differ, so its energy and stress are their means, and any pair of numbers is in the order of the terminations.", "The slab is bare and stoichiometric. A learned potential (PET-OMat) chose its cut.", "The values leave out spin–orbit coupling.", "The remaining notes are on the crystal's structure and ground state.", "r²SCAN can choose the wrong magnetic order, or give one to a crystal that really has none."], "caution": "Some of these results are doubtful; see the notes after them.", "structure": {"cell": {"a": 7.147, "b": 7.283, "c": 10.155}, "sites": [["Cu", "4e", 0, 0.25, 0.6331], ["Cr", "4c", 0.25, 0.25, 0.25], ["Sn", "4a", 0, 0, 0], ["S", "8h", 0, 0.0213, 0.25], ["S", "8i", 0.2487, 0.25, 0.4891]], "relaxed_in": "r²SCAN", "starting_structure": "a calculated one from the Materials Project", "slab": {"atoms": 112, "thickness_A": 20.4, "surface_cell": {"a": 10.15, "b": 10.2, "gamma": 90.0}}}, "values": {"mean_surface_energy_J_per_m2": null, "ionisation_energy_eV": null, "electron_affinity_eV": null}, "ground_state": {"method": "r²SCAN", "program": "dft", "energy_above_hull_meV_per_atom": 0, "magnetic_order": "antiferromagnetic"}, "notes_on_the_results": {"notes": ["As cut, the slab has an electric field inside, from a polar cut or from charge that passes between its sides, and it wasn't relaxed. Another termination of this face needn't have one. Such a field tilts a slab's levels, and makes its energy depend on its thickness. So its figures are unreliable, and none is given as a value.", "The remaining notes are on the crystal's structure and ground state.", "Without a U, the gap in r²SCAN of a compound with moments on an open d shell can be several times too narrow."], "on_the_method": {"known_error": "None applies, since it gives no value."}}, "run_times": {"this_property": ["The learned potential PET-OMat, first guess at the structure, which DFT may not use (28 atoms): 14 s on 4 vCPUs (Intel Xeon).", "The learned potential PET-OMat, screening and relaxations of candidate slabs, 4 runs: from 2.0 min (at most 96 atoms, 1 face) to 4.7 min (at most 197 atoms, 5 faces) on 16 vCPUs, summing to 13 min.", "r²SCAN single point, 18 runs (spin-polarised): from 19 s (28 atoms, 72 k-points) to 17 min (84 atoms, 64 k-points, cell with vacuum) on 16 vCPUs, summing to 63 min.", "r²SCAN single point (56 atoms, 40 k-points, spin-polarised, cell with vacuum): 7 s on one H100 GPU.", "r²SCAN single point (28 atoms, 63 k-points, spin-polarised): 1.7 min on 4 vCPUs (Intel Xeon Platinum 8375C).", "r²SCAN single point (112 atoms, 36 k-points, spin-polarised, cell with vacuum): 9.8 min on 32 vCPUs (Intel Xeon).", "r²SCAN relaxation in a fixed cell, 6 runs (spin-polarised, cell with vacuum): from 57 s (56 atoms, 16 k-points, 5 steps) to 7.5 min (84 atoms, 16 k-points, 5 steps) on 16 vCPUs, summing to 27 min.", "r²SCAN relaxation in a fixed cell (56 atoms, 18 k-points, spin-polarised, cell with vacuum, 4 steps): 7 s on one H100 GPU.", "HSE06 single point with band energies (28 atoms, 18 k-points, bands at 2 k-points, spin-polarised): 86 s on 32 vCPUs (Intel Xeon).", "r²SCAN single point with band energies (28 atoms, 18 k-points, bands at 1 k-point, spin-polarised): 45 s on 4 vCPUs (Intel Xeon).", "r²SCAN single point with band energies, 3 runs (spin-polarised): from 16 s (28 atoms, 32 k-points, bands at 1 k-point) to 14 min (112 atoms, 9 k-points, bands at 14 k-points, cell with vacuum) on 16 vCPUs, summing to 17 min.", "HSE06 single point, 3 runs (spin-polarised, cell with vacuum): from 18 min (56 atoms, 9 k-points) to 30 min (84 atoms, 4 k-points) on 16 vCPUs (Intel Xeon), summing to 71 min.", "Together these used 57 vCPU-hours and 14 s of an H100.", "These runs were for 5 cuts of its faces together."]}}